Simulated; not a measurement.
{"case": "Br as an interstitial at the interface of Si₀.₅Ge₀.₅ on Ge(001)", "method": "The results below are calculated by density functional theory, and not measured. Each follows the name of its functional. The learned potential PET-MAD relaxed 219 starting structures. From its lowest, the roomiest holes, forms found in other regions and displacements of the best, r²SCAN in our DFT code (PAW, 500 eV, Gaussian smearing of 0.1 eV) relaxed 48 to 0.02 eV/Å on a shifted 3×3 k-mesh, and gave the listed sites' values on 7×7. The cell keeps the clean superlattice's size. HSE06, also in our DFT code, ran on the whole cell at r²SCAN's structures. Its value is its difference from r²SCAN on 2×2, added to r²SCAN's. Taking that on 2×2 with another shift instead moves the energies and shifts that are given by up to 0.01 eV. Band edges are the bulk crystal's in the same functional, placed in the cell by the potential at its atoms. For the lower density, only each region's lowest site, and any undistorted rival of a distorted one, were relaxed again by r²SCAN in a wider cell, with spin where they had it and values on 4×4. The meshes leave a change of under about 0.03 eV between the densities unresolved. A site has spin only where a moment is given. Nothing has spin–orbit coupling.", "check_against_measurements": "Eight partition energies, of B, P and As between Si or Ge and SiGe and of Be and Zn at junctions on GaAs and InP, were compared with values worked out from measured concentrations, after scaling to the measured alloy where that differed. r²SCAN had the preferred side right in all eight and missed them by 0.05 eV (root mean square), and HSE06 by 0.07 eV, against 0.12 eV for guessing no preference. Arsenic was tested only against Ge, and the values on Si are means over two ordered alloys, of which that with 25% Ge gave P no preference. No measurement tested the segregation energies to the interface itself, the shifts, the offsets, any interstitial, any other dopant or host, or any other sort of junction.", "numerical_checks": "In 13 cases at such junctions, r²SCAN single points in VASP came within 0.02 eV of our DFT code's for one segregation energy each and any shift, and a finer k-mesh moved those by up to 0.02 eV. A longer search found no lower site for that energy. In eight more, with Li, Na, Cu, Br, Tl, Pb, Sc and Cd, r²SCAN in VASP came within 0.03 eV.", "limits": "This is one ordered interface at 0 K, with one dopant atom in each cell. It has no steps, dislocations, vacancies, clusters or second phases, which can dominate a real sample, and nothing tests whether so much of the dopant would dissolve.", "interface": "Calculated figures here are r²SCAN's, unless another method is named. The cell is a coherent (001) superlattice of 28 Å of Ge and 27 Å of Si₀.₅Ge₀.₅, in the diamond structure, at r²SCAN's lattice constant of Ge (a = 5.676 Å). The Si₀.₅Ge₀.₅ is stretched by 2.3% in the plane. The Si₀.₅Ge₀.₅ is an ordered stand-in for the random alloy, in which every atom has two Ge and two Si neighbours. In r²SCAN the clean cell has a gap of only 0.28 eV on a k-mesh through Γ, so a small shift of the bands can move charge between the layers. The atoms and the period were relaxed in r²SCAN from the ideal lattice's sites. No intermixed or stepped interface was tried, and there are no dislocations.", "definitions": "The segregation energy is that of the cell with Br on the lowest site found at the interface, less that with it on the lowest found in one side's interior, both as an interstitial. It is negative where the dopant prefers the interface, which reaches from about 2.8 Å under the boundary to 2.7 Å over it. The boundary is the height at which Ge, below, meets Si₀.₅Ge₀.₅. The energies in sites count from that lowest site at the interface. Every cell is neutral and has one dopant, so in an interior too the dopants form a sheet. Its carriers can pass to the other side, 1 to 2 nm away, so that reference isn't a bulk crystal's at a set Fermi level. The shift is the rise that the dopant gives to the bands of Si₀.₅Ge₀.₅ against those of Ge, from the electrostatic potential at each side's deep atoms, followed along its slope to the boundary. Only one of the cell's two interfaces is doped. An offset is the edge of Si₀.₅Ge₀.₅ less that of Ge. Br was also tried in place of Ge or Si, with DFT only where the potential put that near the lowest. Sites that replace different atoms are compared at the chemical potentials that the crystals Ge and SiGe set.", "warnings": ["The alloy is one ordered arrangement. In r²SCAN two such alloys on Si departed from a steady trend with Ge by about 0.1 eV in the conduction offset and 0.06 eV in donors' energies, so smaller values needn't have a random alloy's sign.", "Some of these results are doubtful; see the notes after them."], "dopant_density_in_1e14_per_cm2": 1.55, "segregation_energy_eV": {"from the interior of Ge": {"r2SCAN": -0.09, "HSE06": -0.1}, "from the interior of Si₀.₅Ge₀.₅": {"r2SCAN": -0.06, "HSE06": -0.06}}, "band_offset_shift_eV": {"r2SCAN": null, "HSE06": null}, "lowest_site_at_the_interface": {"relaxed_in": "r2SCAN", "place": "the interface", "sort": "as an interstitial", "height_over_the_boundary_A": 0.6, "neighbours": "1 Si at 2.34 Å and 2 Ge at 2.48 to 2.88 Å", "largest_move_of_another_atom_A": 1.0}, "partition_energy_eV": {"inside Si₀.₅Ge₀.₅ less inside Ge": {"r2SCAN": -0.02, "HSE06": -0.05}}, "band_offsets_eV": {"r2SCAN": {"clean": {"valence": -0.09, "conduction": -0.13}}, "HSE06": {"clean": {"valence": -0.11, "conduction": -0.23}}}, "at_a_lower_density_in_r2SCAN": {"dopant_density_in_1e14_per_cm2": 0.78, "segregation_energy_eV": {"from the interior of Ge": -0.16, "from the interior of Si₀.₅Ge₀.₅": 0.1}, "band_offset_shift_eV": null, "neighbours_at_the_interface": "1 Si at 2.30 Å and 1 Ge at 2.44 Å"}, "sites": [{"relaxed_in": "r2SCAN", "place": "the interior of Ge", "sort": "as an interstitial", "height_over_the_boundary_A": -14.9, "neighbours": "3 Ge at 2.46 to 2.83 Å", "largest_move_of_another_atom_A": 1.0, "counts_as_the_interface": false, "energy_eV": {"r2SCAN": 0.09, "HSE06": 0.1}}, {"relaxed_in": "r2SCAN", "place": "the interface", "sort": "as an interstitial", "height_over_the_boundary_A": 0.6, "neighbours": "2 Si at 2.33 to 2.35 Å and 1 Ge at 2.85 Å", "largest_move_of_another_atom_A": 0.9, "counts_as_the_interface": true, "energy_eV": {"r2SCAN": 0.07}, "band_offset_shift_eV": {"r2SCAN": null}}, {"relaxed_in": "r2SCAN", "place": "the interface", "sort": "as an interstitial", "height_over_the_boundary_A": 0.6, "neighbours": "1 Si at 2.34 Å and 2 Ge at 2.48 to 2.88 Å", "largest_move_of_another_atom_A": 1.0, "counts_as_the_interface": true, "energy_eV": {"r2SCAN": 0.0, "HSE06": 0.0}, "band_offset_shift_eV": {"r2SCAN": null, "HSE06": null}}, {"relaxed_in": "r2SCAN", "place": "the interface", "sort": "as an interstitial", "height_over_the_boundary_A": 2.0, "neighbours": "1 Si at 2.34 Å and 2 Ge at 2.47 to 2.87 Å", "largest_move_of_another_atom_A": 1.0, "counts_as_the_interface": true, "energy_eV": {"r2SCAN": 0.03, "HSE06": 0.03}, "band_offset_shift_eV": {"r2SCAN": null, "HSE06": null}}, {"relaxed_in": "r2SCAN", "place": "the interface", "sort": "as an interstitial", "height_over_the_boundary_A": 2.1, "neighbours": "2 Si at 2.34 to 2.35 Å and 1 Ge at 2.85 Å", "largest_move_of_another_atom_A": 0.9, "counts_as_the_interface": true, "energy_eV": {"r2SCAN": 0.08}, "band_offset_shift_eV": {"r2SCAN": null}}, {"relaxed_in": "r2SCAN", "place": "the interior of Si₀.₅Ge₀.₅", "sort": "as an interstitial", "height_over_the_boundary_A": 12.9, "neighbours": "2 Si at 2.34 Å and 1 Ge at 2.84 Å", "largest_move_of_another_atom_A": 0.9, "counts_as_the_interface": false, "energy_eV": {"r2SCAN": 0.06, "HSE06": 0.06}}, {"relaxed_in": "r2SCAN", "place": "the interior of Si₀.₅Ge₀.₅", "sort": "as an interstitial", "height_over_the_boundary_A": 14.3, "neighbours": "1 Si at 2.33 Å and 2 Ge at 2.47 to 2.86 Å", "largest_move_of_another_atom_A": 1.0, "counts_as_the_interface": false, "energy_eV": {"r2SCAN": 0.07}}], "change_in_an_electrons_potential_energy": {"about": "In r²SCAN, with the dopant on that lowest site: the median over the other atoms in slices of 4 Å, against the deep atoms of Ge.", "height_over_the_boundary_A": [-26, -22, -18, -13, -10, -6, -2, 2, 6, 10, 14, 18, 23, 26], "eV": [0.05, 0.03, 0.01, 0.0, -0.02, -0.04, -0.06, -0.09, 0.03, 0.08, 0.1, 0.1, 0.09, 0.07]}, "why_null": ["For r²SCAN's shift, HSE06's shift, the lower density's shift and a shift in sites: the doped cell has a partly filled band or bent bands, so that the shift depends on where it's read."], "structures": {"about": "Cartesian positions in Å, both relaxed in r²SCAN. The doped one has the lowest site at the interface, and began from PET-MAD's relaxed structure. Atoms count from 1.", "cell": [[8.0271, 0.0, 0.0], [0.0, 8.0271, 0.0], [0.0, 0.0, 55.6562]], "boundary_z": 28.35, "clean": ["Ge 0.008 -0.032 0.708", "Ge 4.022 3.981 0.708", "Ge 4.005 0.029 0.694", "Ge -0.008 4.042 0.694", "Ge 2.010 0.008 2.128", "Ge 6.024 4.022 2.128", "Ge 6.017 -0.009 2.113", "Ge 2.004 4.005 2.113", "Ge 1.998 2.010 3.546", "Ge 6.011 6.024 3.546", "Ge 2.015 6.017 3.530", "Ge 6.029 2.003 3.531", "Ge 4.017 2.008 4.949", "Ge 0.003 6.022 4.949", "Ge 4.010 6.019 4.964", "Ge -0.004 2.006 4.964", "Ge 0.001 -0.003 6.376", "Ge 4.015 4.010 6.376", "Ge 4.012 0.004 6.374", "Ge -0.001 4.017 6.374", "Ge 2.007 0.002 7.794", "Ge 6.021 4.015 7.794", "Ge 6.020 -0.001 7.792", "Ge 2.006 4.013 7.792", "Ge 2.006 2.008 9.213", "Ge 6.019 6.021 9.213", "Ge 2.008 6.020 9.210", "Ge 6.022 2.007 9.210", "Ge 4.015 2.008 10.629", "Ge 0.001 6.021 10.629", "Ge 4.013 6.021 10.631", "Ge 0.000 2.008 10.631", "Ge 0.000 0.001 12.048", "Ge 4.014 4.014 12.048", "Ge 4.014 0.002 12.049", "Ge 0.001 4.015 12.049", "Ge 2.007 0.002 13.467", "Ge 6.021 4.015 13.467", "Ge 6.021 0.001 13.467", "Ge 2.008 4.015 13.467", "Ge 2.007 2.008 14.886", "Ge 6.021 6.022 14.885", "Ge 2.008 6.022 14.885", "Ge 6.021 2.008 14.885", "Ge 4.014 2.008 16.304", "Ge 0.001 6.021 16.304", "Ge 4.014 6.022 16.304", "Ge 0.001 2.009 16.304", "Ge 0.000 0.002 17.721", "Ge 4.014 4.016 17.721", "Ge 4.015 0.002 17.723", "Ge 0.001 4.015 17.724", "Ge 2.006 0.002 19.140", "Ge 6.019 4.015 19.140", "Ge 6.023 0.002 19.142", "Ge 2.009 4.016 19.142", "Ge 2.008 2.008 20.558", "Ge 6.022 6.021 20.558", "Ge 2.007 6.023 20.560", "Ge 6.021 2.010 20.560", "Ge 4.013 2.005 21.979", "Ge 0.000 6.018 21.978", "Ge 4.016 6.025 21.976", "Ge 0.002 2.012 21.976", "Ge -0.003 0.003 23.388", "Ge 4.011 4.016 23.388", "Ge 4.018 0.000 23.404", "Ge 0.004 4.013 23.403", "Ge 1.999 -0.002 24.807", "Ge 6.013 4.011 24.807", "Ge 6.030 0.005 24.822", "Ge 2.016 4.018 24.821", "Ge 2.011 2.000 26.224", "Ge 6.025 6.013 26.224", "Ge 2.005 6.030 26.239", "Ge 6.018 2.016 26.239", "Ge 4.007 1.978 27.658", "Ge -0.007 5.991 27.659", "Ge 4.023 6.053 27.644", "Ge 0.010 2.039 27.644", "Ge -0.031 0.010 29.034", "Ge 3.982 4.023 29.034", "Si 4.040 -0.006 29.048", "Si 0.026 4.007 29.048", "Ge 2.024 -0.031 30.397", "Ge 6.037 3.982 30.397", "Si 6.000 0.026 30.411", "Si 1.986 4.040 30.411", "Ge 2.036 2.024 31.762", "Ge 6.049 6.037 31.763", "Si 1.978 6.001 31.776", "Si 5.992 1.987 31.776", "Si 4.031 1.984 33.140", "Si 0.017 5.998 33.140", "Ge 3.994 6.042 33.127", "Ge -0.020 2.029 33.127", "Ge -0.025 -0.020 34.498", "Ge 3.989 3.993 34.498", "Si 4.034 0.017 34.499", "Si 0.020 4.031 34.499", "Ge 2.027 -0.025 35.862", "Ge 6.040 3.989 35.862", "Si 5.998 0.020 35.864", "Si 1.985 4.033 35.864", "Ge 2.028 2.027 37.227", "Ge 6.042 6.040 37.227", "Si 1.984 5.998 37.229", "Si 5.997 1.986 37.229", "Si 4.032 1.985 38.594", "Si 0.019 5.999 38.593", "Ge 3.991 6.041 38.592", "Ge -0.023 2.028 38.591", "Ge -0.024 -0.022 39.957", "Ge 3.990 3.991 39.958", "Si 4.032 0.019 39.957", "Si 0.019 4.033 39.957", "Ge 2.026 -0.023 41.322", "Ge 6.041 3.991 41.322", "Si 5.998 0.020 41.322", "Si 1.984 4.034 41.322", "Ge 2.027 2.028 42.687", "Ge 6.040 6.042 42.687", "Si 1.984 5.999 42.687", "Si 5.998 1.985 42.686", "Si 4.032 1.986 44.051", "Si 0.019 5.999 44.052", "Ge 3.990 6.041 44.051", "Ge -0.024 2.028 44.051", "Ge -0.023 -0.023 45.417", "Ge 3.990 3.991 45.417", "Si 4.032 0.020 45.415", "Si 0.018 4.034 45.415", "Ge 2.028 -0.022 46.781", "Ge 6.041 3.992 46.782", "Si 5.997 0.020 46.780", "Si 1.983 4.034 46.780", "Ge 2.026 2.029 48.146", "Ge 6.039 6.043 48.146", "Si 1.984 5.998 48.144", "Si 5.998 1.985 48.144", "Si 4.033 1.988 49.509", "Si 0.019 6.002 49.509", "Ge 3.988 6.038 49.511", "Ge -0.025 2.025 49.510", "Ge -0.021 -0.023 50.881", "Ge 3.993 3.990 50.882", "Si 4.030 0.021 50.868", "Si 0.016 4.034 50.868", "Ge 2.034 -0.018 52.246", "Ge 6.048 3.996 52.246", "Si 5.991 0.019 52.233", "Si 1.977 4.032 52.233", "Ge 2.022 2.038 53.612", "Ge 6.037 6.051 53.611", "Si 1.986 5.993 53.598", "Si 5.999 1.980 53.598", "Si 4.039 2.013 54.960", "Si 0.026 6.026 54.961", "Ge 3.981 6.011 54.974", "Ge -0.033 1.997 54.974"], "doped": ["Ge 0.028 -0.031 0.722", "Ge 4.041 3.982 0.722", "Ge 4.024 0.030 0.707", "Ge 0.011 4.044 0.707", "Ge 2.032 0.008 2.135", "Ge 6.045 4.022 2.135", "Ge 6.039 -0.009 2.120", "Ge 2.025 4.005 2.120", "Ge 2.027 2.010 3.546", "Ge 6.040 6.023 3.546", "Ge 2.044 6.016 3.530", "Ge 6.058 2.003 3.530", "Ge 4.049 2.007 4.941", "Ge 0.035 6.020 4.941", "Ge 4.041 6.017 4.957", "Ge 0.027 2.004 4.958", "Ge 0.040 -0.006 6.362", "Ge 4.054 4.008 6.362", "Ge 4.052 0.002 6.359", "Ge 0.037 4.016 6.360", "Ge 2.049 -0.002 7.772", "Ge 6.062 4.012 7.775", "Ge 6.061 -0.004 7.771", "Ge 2.048 4.009 7.771", "Ge 2.055 2.003 9.184", "Ge 6.068 6.018 9.186", "Ge 2.058 6.017 9.182", "Ge 6.071 2.003 9.184", "Ge 4.065 2.002 10.595", "Ge 0.053 6.017 10.594", "Ge 4.064 6.016 10.598", "Ge 0.052 2.001 10.596", "Ge 0.061 -0.005 12.008", "Ge 4.071 4.008 12.007", "Ge 4.072 -0.004 12.010", "Ge 0.061 4.009 12.004", "Ge 2.067 -0.006 13.424", "Ge 6.084 4.008 13.412", "Ge 6.083 -0.006 13.419", "Ge 2.067 4.007 13.421", "Ge 2.074 2.002 14.836", "Ge 6.092 6.010 14.826", "Ge 2.074 6.012 14.835", "Ge 6.092 2.005 14.826", "Ge 4.090 2.004 16.239", "Ge 0.067 6.009 16.246", "Ge 4.090 6.009 16.238", "Ge 0.067 2.003 16.247", "Ge 0.070 -0.008 17.653", "Ge 4.096 4.007 17.658", "Ge 4.104 -0.008 17.639", "Ge 0.076 4.006 17.667", "Ge 2.097 -0.009 19.033", "Ge 6.097 4.006 19.084", "Ge 6.096 -0.009 19.076", "Ge 2.093 4.007 19.071", "Ge 2.106 1.979 20.455", "Ge 6.103 6.015 20.499", "Ge 2.105 6.033 20.460", "Ge 6.102 1.995 20.497", "Ge 4.084 1.983 21.905", "Ge 0.112 6.034 21.876", "Ge 4.086 6.027 21.907", "Ge 0.114 1.978 21.869", "Ge 0.103 -0.004 23.319", "Ge 4.067 4.003 23.294", "Ge 4.099 -0.008 23.355", "Ge 0.165 4.002 23.234", "Ge 2.083 -0.012 24.777", "Ge 6.161 3.999 24.547", "Ge 6.133 0.001 24.746", "Ge 2.086 4.000 24.777", "Ge 2.096 1.989 26.216", "Ge 6.192 5.915 26.016", "Ge 2.092 6.011 26.214", "Ge 6.182 2.103 26.045", "Ge 4.227 2.097 27.486", "Ge 0.010 5.961 27.621", "Ge 4.249 5.935 27.458", "Ge 0.029 2.055 27.623", "Ge -0.510 0.005 28.952", "Ge 4.031 4.032 29.030", "Si 4.679 0.002 28.628", "Si 0.024 4.007 29.068", "Ge 1.071 -0.009 31.076", "Ge 6.037 3.985 30.446", "Si 5.792 0.027 30.623", "Si 1.987 4.054 30.428", "Ge 1.980 2.129 31.907", "Ge 5.996 5.997 31.881", "Si 1.893 5.906 31.938", "Si 5.949 2.034 31.893", "Si 3.982 2.022 33.254", "Si -0.056 5.940 33.306", "Ge 3.929 6.024 33.239", "Ge -0.081 2.107 33.288", "Ge -0.069 -0.010 34.581", "Ge 3.936 4.002 34.643", "Si 3.985 0.026 34.585", "Si -0.081 4.042 34.716", "Ge 1.981 -0.015 35.957", "Ge 5.956 3.998 36.046", "Si 5.950 0.029 35.955", "Si 1.928 4.043 36.003", "Ge 1.986 2.025 37.339", "Ge 5.991 6.070 37.351", "Si 1.944 6.017 37.340", "Si 5.944 1.974 37.353", "Si 3.985 1.979 38.709", "Si -0.022 6.016 38.698", "Ge 3.944 6.064 38.707", "Ge -0.066 2.026 38.696", "Ge -0.056 -0.015 40.065", "Ge 3.954 3.999 40.050", "Si 3.990 0.027 40.076", "Si -0.017 4.040 40.047", "Ge 1.990 -0.016 41.429", "Ge 6.008 3.998 41.408", "Si 5.966 0.026 41.421", "Si 1.950 4.040 41.409", "Ge 1.999 2.039 42.775", "Ge 6.015 6.045 42.772", "Si 1.956 6.001 42.775", "Si 5.972 1.994 42.772", "Si 4.009 1.994 44.130", "Si -0.006 6.002 44.132", "Ge 3.966 6.044 44.130", "Ge -0.049 2.037 44.132", "Ge -0.041 -0.017 45.487", "Ge 3.974 3.997 45.491", "Si 4.014 0.025 45.484", "Si -0.001 4.039 45.491", "Ge 2.012 -0.017 46.844", "Ge 6.025 3.997 46.849", "Si 5.982 0.025 46.843", "Si 1.969 4.038 46.845", "Ge 2.018 2.033 48.203", "Ge 6.031 6.049 48.204", "Si 1.976 6.004 48.201", "Si 5.989 1.989 48.202", "Si 4.027 1.992 49.559", "Si 0.013 6.006 49.559", "Ge 3.982 6.043 49.561", "Ge -0.031 2.028 49.560", "Ge -0.020 -0.020 50.924", "Ge 3.994 3.994 50.923", "Si 4.030 0.024 50.911", "Si 0.017 4.038 50.910", "Ge 2.037 -0.015 52.282", "Ge 6.051 3.998 52.281", "Si 5.994 0.021 52.268", "Si 1.980 4.035 52.267", "Ge 2.032 2.040 53.640", "Ge 6.046 6.053 53.640", "Si 1.995 5.995 53.626", "Si 6.009 1.982 53.625", "Si 4.051 2.015 54.981", "Si 0.038 6.028 54.981", "Ge 3.993 6.012 54.995", "Ge -0.020 1.998 54.995", "Br 2.370 -0.088 28.970"]}, "notes_on_the_results": {"warnings": ["A form of the main sites' sort that r²SCAN puts up to 0.5 eV lower was set aside, in which an atom beside Br bonds to one beside its copy in the next cell. Where such forms were tried in a wider cell of bulk-like Si, they didn't survive.", "The cell is so narrow that on a main site, in r²SCAN, Br presses one of its neighbours to 2.78 Å from one of its copy's, against 4.01 Å in the clean cell. So the results may be far from a lone dopant's.", "In r²SCAN the segregation energy from Si₀.₅Ge₀.₅ changes by +0.16 eV at the lower density, so the main value isn't a lone dopant's."]}, "run_times": ["r²SCAN relaxation in our DFT code, 50 runs (160 to 161 atoms): 175 to 1,516 s each on 16 vCPUs (AMD EPYC, Intel Xeon).", "search of the dopant's sites with the learned potential PET-MAD (160 atoms): 477 s on 16 vCPUs (AMD EPYC).", "r²SCAN single point in our DFT code, 13 runs (2 to 161 atoms): 6 to 174 s each on 16 vCPUs (AMD EPYC).", "r²SCAN relaxation in our DFT code, 10 runs (161 to 321 atoms): 155 to 1,152 s each on 32 vCPUs (AMD EPYC).", "r²SCAN single point in our DFT code, 15 runs (160 to 161 atoms): 183 to 283 s each on 32 vCPUs (AMD EPYC, Intel Xeon).", "HSE06 single point in our DFT code, 10 runs (160 to 161 atoms): 128 to 181 s each on 32 vCPUs (AMD EPYC, Intel Xeon).", "r²SCAN single point in our DFT code, 4 runs (320 to 321 atoms): 286 to 534 s each on 60 vCPUs (Intel Xeon).", "r²SCAN band edges of a bulk crystal in our DFT code, 4 runs (2 to 8 atoms): 4 to 16 s each on 16 vCPUs (AMD EPYC).", "HSE06 single point in our DFT code (160 atoms): 334 s on 60 vCPUs (Intel Xeon).", "HSE06 band edges of a bulk crystal in our DFT code, 2 runs (2 to 8 atoms): 6 to 23 s each on 16 vCPUs (AMD EPYC)."]}